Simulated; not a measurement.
{"material": "amorphous SiO₂/largely crystalline HfO₂ with an oxide layer of 75% Ba and 25% Ga", "family": "dipole layers between amorphous silica and largely crystalline hafnia", "design": {"dopant": "Ba", "codopant": "Ga", "share": 25}, "added_cations_1e14_per_cm2": {"Ba": 5.44, "Ga": 1.81}, "method": "Learned potentials made this structure. NEP89 quenched the two films, and PET-MAD relaxed them, and then, with every mass set to 25 u, melted the middle of the stack at 5000 K, held it at 3200 K for 4.5 ps, cooled it to 1400 K in 9 ps and then to 100 K, and relaxed it. r²SCAN at 500 eV (PAW, Γ point, dipole correction) then relaxed it for up to 12 steps, towards 0.12 eV/Å. Atoms tagged 0 stayed where the potentials put them, and those tagged 2 moved as one body. The undoped stacks' and crystalline oxides' values were calculated beforehand in the DFT code, with the same PAW files. A threshold shift is the vacuum step of a blank, which is the same stack with a layer of HfO₂, less this stack's.", "check_against_measurements": "This method missed its check: for six elements, differences between mean shifts were 0.32 V off, where 0.25 was allowed and predicting no change gives 0.44. That supports a large change's direction, and not its size. The other quantities are unchecked. No measured shift was compared for Ba. No measured shift was compared for Ga.", "limits": "There is no silicon channel, gate metal or fixed charge, and the layer was put at the interface by hand. The potentials have no explicit long-range electrostatics. PET-MAD's energies favour large dipoles more than r²SCAN's do, so it probably exaggerates differences between layers. The slab's free faces can set its gap. The melt's height is fixed by an assumed volume for each oxide, which the added thickness mostly repeats.", "note": "This is one small glass. Its step scatters from glass to glass by 0.6 to 1.2 V, depending on the layer, so only the mean of many is a prediction. A state's shares are as the DFT code divides it among the atoms, and another division would give other shares.", "zero_of_the_shifts": "The blank only adds HfO₂ to HfO₂, which should shift nothing, yet its vacuum step lies 0.26 ± 0.05 V from that of the stack with no layer, for an unknown cause. So the zero of these shifts is unsure by about that much, and those from the blank were mostly more negative than the measured ones.", "threshold_shift_of_all_cells_V": {"mean": -0.986, "standard_error": 0.088, "cells": 128, "mean_from_the_stack_with_no_layer": -0.721}, "r2SCAN": {"vacuum_step_hafnia_less_silica_eV": 0.602, "slab_gap_eV": 3.187, "highest_filled_state_shares": {"O": 0.95, "Si": 0.0, "Hf": 0.05, "Ba": 0.0, "Ga": 0.0}, "lowest_empty_state_shares": {"O": 0.55, "Si": 0.34, "Hf": 0.01, "Ba": 0.1, "Ga": 0.0}, "threshold_shift_V": -1.656, "largest_force_left_eV_per_angstrom": 0.035, "dopants": {"Ba": {"effective_coordination_number": 5.35, "oxygen_bond_angstrom": 2.701, "share_of_its_oxygens_on_Si": 0.57, "share_of_its_oxygens_on_Hf": 0.48}, "Ga": {"effective_coordination_number": 4.71, "oxygen_bond_angstrom": 1.949, "share_of_its_oxygens_on_Si": 0.1, "share_of_its_oxygens_on_Hf": 0.9}}, "Si_O_Si_bridges": 43, "oxygens_on_one_Si": 10, "O_O_bonds": 0}, "structure_from_the_learned_potentials": {"cell_angstrom": [10.5, 10.5, 29.0], "elements": "O Si O O O Si Si Si Si O O Si O O Si O O Si O O O Si O O O O O Si Si Si O O O O O Si O Si O Si O O O Si Si O O O Si Si O O Si O Si O O O O O O Si O O Si O O O O O O Si Hf O O Hf O Hf O Hf O O Hf O Hf O O O O O Hf Hf Hf O O Hf O O O Hf O Hf O Hf O O O O Hf Hf Hf Hf O Hf O O O Hf O O O O O Hf O Hf O O O O Hf O O O O Hf O O O O O Hf O O Ba Ga O O Ba Ba Ga O O O O Ba O Ba O Ba O", "tags": "00010110100001111010110111100011010001011100000110011110100001100101011122221121112222111111222122112222111122111222211221212211111221112122221111111111111111111", "positions_angstrom": [[9.705, 2.914, 5.16], [5.353, 4.503, 6.571], [2.316, 9.972, 5.684], [5.584, 4.023, 10.4], [0.91, 6.389, 7.5], [9.413, 9.229, 10.918], [5.313, 7.795, 11.387], [0.956, 6.766, 5.901], [0.53, 10.444, 15.76], [6.154, 0.969, 7.766], [7.594, 1.298, 5.598], [10.492, 2.656, 8.31], [0.578, 3.699, 7.215], [5.887, 7.882, 9.799], [4.278, 3.758, 9.274], [1.465, 6.749, 10.098], [2.402, 10.238, 10.005], [9.18, 1.547, 5.936], [5.072, 0.006, 10.211], [6.654, 5.392, 6.191], [1.598, 3.462, 14.098], [3.645, 10.17, 11.047], [1.204, 1.643, 8.688], [9.569, 3.561, 14.862], [0.282, 1.177, 14.619], [6.266, 8.762, 12.32], [10.254, 5.254, 11.489], [7.882, 5.614, 7.197], [3.874, 9.891, 6.221], [2.011, 6.292, 8.686], [10.218, 7.971, 11.523], [7.553, 6.13, 10.338], [5.508, 2.968, 6.054], [1.557, 6.626, 12.826], [10.183, 0.298, 5.587], [0.75, 9.684, 6.15], [4.953, 0.424, 5.518], [7.411, 7.469, 9.403], [9.308, 1.839, 7.535], [0.618, 6.652, 11.536], [10.35, 10.317, 10.171], [3.596, 0.547, 12.362], [0.666, 5.363, 5.078], [6.073, 1.426, 6.2], [3.725, 6.947, 6.383], [9.153, 5.271, 6.352], [5.13, 4.514, 8.192], [2.868, 4.64, 9.382], [9.68, 3.746, 11.219], [10.303, 4.247, 5.893], [4.221, 5.457, 5.926], [10.12, 3.364, 9.701], [1.079, 0.079, 9.142], [8.637, 9.897, 12.142], [7.139, 4.6, 9.997], [3.804, 10.355, 7.785], [8.024, 3.712, 11.065], [2.442, 7.147, 5.447], [4.506, 8.368, 6.146], [0.769, 9.697, 7.783], [0.193, 8.203, 5.684], [7.403, 9.596, 13.178], [4.985, 6.396, 12.006], [7.91, 7.113, 7.847], [4.909, 0.551, 8.735], [9.695, 0.01, 16.712], [7.689, 4.542, 8.418], [4.227, 2.14, 9.12], [3.37, 6.848, 7.98], [3.84, 8.589, 11.372], [8.395, 8.664, 9.8], [0.168, 2.727, 14.02], [0.785, 6.563, 23.484], [0.777, 2.561, 21.915], [0.785, 5.086, 22.1], [4.283, 1.309, 23.496], [2.298, 3.901, 20.316], [7.802, 2.16, 19.824], [2.534, 5.412, 23.916], [2.633, 10.129, 18.515], [9.317, 8.944, 20.056], [5.913, 1.234, 19.977], [6.032, 3.972, 22.39], [6.035, 0.16, 23.922], [0.781, 1.306, 23.495], [7.781, 10.339, 22.101], [6.015, 8.953, 20.212], [0.785, 3.624, 18.19], [0.767, 9.173, 18.457], [2.525, 6.513, 19.832], [6.09, 4.788, 18.638], [5.906, 10.215, 18.53], [7.783, 6.562, 23.486], [4.28, 7.81, 21.908], [0.783, 10.341, 22.094], [2.57, 4.953, 18.536], [2.532, 2.602, 23.87], [7.778, 2.562, 21.91], [4.184, 3.559, 18.638], [9.549, 4.916, 18.74], [6.035, 7.852, 23.863], [7.782, 1.31, 23.494], [4.284, 10.337, 22.107], [2.533, 3.97, 22.394], [2.782, 4.984, 16.407], [7.812, 8.672, 14.462], [0.899, 9.059, 15.051], [8.017, 3.401, 18.269], [6.033, 9.224, 22.391], [9.532, 9.226, 22.38], [4.663, 5.379, 15.79], [6.639, 8.452, 16.046], [0.632, 6.174, 18.133], [4.284, 6.557, 23.491], [2.527, 7.855, 23.861], [9.525, 2.606, 23.872], [7.779, 7.812, 21.901], [0.737, 7.614, 19.737], [5.136, 7.305, 15.407], [9.534, 5.417, 23.914], [4.282, 5.086, 22.1], [7.856, 5.946, 18.27], [9.533, 7.857, 23.851], [4.324, 7.513, 19.758], [4.28, 2.558, 21.911], [2.532, 9.223, 22.386], [4.439, 6.048, 18.124], [9.818, 1.201, 19.663], [9.537, 6.422, 20.113], [4.202, 8.827, 18.223], [7.732, 7.491, 19.74], [9.534, 0.162, 23.912], [6.033, 5.41, 23.914], [4.259, 0.881, 18.116], [2.464, 1.237, 19.793], [0.864, 2.47, 19.857], [2.528, 0.16, 23.915], [6.028, 6.39, 20.045], [7.782, 5.089, 22.098], [0.785, 7.811, 21.897], [6.03, 2.603, 23.865], [9.531, 3.974, 22.395], [6.333, 3.709, 20.285], [2.588, 8.968, 20.266], [3.15, 4.701, 12.306], [4.255, 2.118, 19.825], [4.615, 4.107, 14.271], [9.572, 3.684, 20.322], [5.707, 2.211, 12.515], [3.324, 2.368, 16.052], [9.546, 10.197, 18.585], [7.761, 0.56, 18.447], [5.943, 10.186, 16.358], [7.245, 8.457, 17.953], [1.857, 0.375, 16.686], [7.908, 1.888, 16.026], [6.906, 0.532, 13.688], [3.104, 8.767, 14.014], [10.164, 2.742, 12.382], [0.515, 5.739, 15.285], [6.008, 4.302, 16.644]]}, "structure_after_r2SCAN": {"cell_angstrom": [10.5, 10.5, 29.0], "elements": "O Si O O O Si Si Si Si O O Si O O Si O O Si O O O Si O O O O O Si Si Si O O O O O Si O Si O Si O O O Si Si O O O Si Si O O Si O Si O O O O O O Si O O Si O O O O O O Si Hf O O Hf O Hf O Hf O O Hf O Hf O O O O O Hf Hf Hf O O Hf O O O Hf O Hf O Hf O O O O Hf Hf Hf Hf O Hf O O O Hf O O O O O Hf O Hf O O O O Hf O O O O Hf O O O O O Hf O O Ba Ga O O Ba Ba Ga O O O O Ba O Ba O Ba O", "tags": "00010110100001111010110111100011010001011100000110011110100001100101011122221121112222111111222122112222111122111222211221212211111221112122221111111111111111111", "positions_angstrom": [[9.705, 2.914, 5.16], [5.353, 4.503, 6.571], [2.316, 9.972, 5.684], [5.538, 4.003, 10.368], [0.91, 6.389, 7.5], [9.326, 9.234, 10.84], [5.198, 7.737, 11.248], [0.956, 6.766, 5.901], [0.307, 10.236, 15.457], [6.154, 0.969, 7.766], [7.594, 1.298, 5.598], [10.492, 2.656, 8.31], [0.578, 3.699, 7.215], [5.76, 7.875, 9.643], [4.246, 3.758, 9.248], [1.437, 6.724, 10.086], [2.377, 10.25, 10.002], [9.18, 1.547, 5.936], [5.047, 0.032, 10.22], [6.654, 5.392, 6.191], [1.383, 3.374, 13.912], [3.614, 10.197, 11.057], [1.204, 1.643, 8.688], [9.338, 3.413, 14.65], [0.136, 1.05, 14.4], [6.265, 8.614, 12.129], [10.215, 5.221, 11.477], [7.882, 5.614, 7.197], [3.874, 9.891, 6.221], [2.011, 6.292, 8.686], [10.076, 7.91, 11.367], [7.455, 6.177, 10.304], [5.508, 2.968, 6.054], [1.471, 6.644, 12.776], [10.183, 0.298, 5.587], [0.75, 9.684, 6.15], [4.953, 0.424, 5.518], [7.319, 7.51, 9.354], [9.308, 1.839, 7.535], [0.538, 6.652, 11.49], [10.304, 10.308, 10.126], [3.544, 0.591, 12.356], [0.666, 5.363, 5.078], [6.073, 1.426, 6.2], [3.725, 6.947, 6.383], [9.153, 5.271, 6.352], [5.13, 4.514, 8.192], [2.825, 4.636, 9.291], [9.6, 3.741, 11.158], [10.303, 4.247, 5.893], [4.221, 5.457, 5.926], [10.077, 3.403, 9.648], [1.06, 0.08, 9.144], [8.587, 9.894, 12.084], [7.065, 4.638, 9.972], [3.804, 10.355, 7.785], [7.957, 3.759, 11.025], [2.442, 7.147, 5.447], [4.506, 8.368, 6.146], [0.769, 9.697, 7.783], [0.193, 8.203, 5.684], [7.312, 9.498, 13.035], [4.813, 6.308, 11.747], [7.91, 7.113, 7.847], [4.909, 0.551, 8.735], [9.51, -0.143, 16.436], [7.689, 4.542, 8.418], [4.197, 2.143, 9.075], [3.37, 6.848, 7.98], [3.787, 8.617, 11.364], [8.251, 8.752, 9.734], [-0.023, 2.604, 13.849], [0.547, 6.319, 23.165], [0.538, 2.317, 21.597], [0.546, 4.842, 21.781], [4.045, 1.065, 23.177], [2.07, 3.658, 19.99], [7.566, 1.92, 19.528], [2.296, 5.168, 23.597], [2.413, 9.887, 18.2], [9.09, 8.71, 19.744], [5.674, 0.995, 19.661], [5.794, 3.728, 22.071], [5.796, -0.084, 23.604], [0.543, 1.062, 23.177], [7.542, 10.095, 21.783], [5.775, 8.712, 19.894], [0.556, 3.397, 17.869], [0.533, 8.937, 18.131], [2.299, 6.28, 19.513], [5.88, 4.558, 18.345], [5.669, 9.984, 18.228], [7.545, 6.318, 23.168], [4.041, 7.566, 21.59], [0.545, 10.097, 21.776], [2.328, 4.721, 18.232], [2.293, 2.358, 23.552], [7.54, 2.318, 21.592], [3.95, 3.326, 18.294], [9.317, 4.689, 18.437], [5.797, 7.608, 23.545], [7.544, 1.066, 23.176], [4.046, 10.093, 21.788], [2.295, 3.726, 22.076], [2.536, 4.807, 16.119], [7.717, 8.534, 14.284], [0.578, 8.859, 14.695], [7.777, 3.178, 17.986], [5.794, 8.98, 22.073], [9.294, 8.982, 22.062], [4.446, 5.21, 15.584], [6.449, 8.23, 15.77], [0.4, 5.962, 17.82], [4.045, 6.313, 23.172], [2.288, 7.611, 23.542], [9.287, 2.362, 23.553], [7.54, 7.568, 21.582], [0.512, 7.382, 19.425], [4.948, 7.094, 15.102], [9.296, 5.173, 23.595], [4.044, 4.842, 21.782], [7.635, 5.728, 17.965], [9.295, 7.613, 23.532], [4.097, 7.279, 19.456], [4.041, 2.314, 21.592], [2.293, 8.979, 22.068], [4.228, 5.821, 17.802], [9.583, 0.968, 19.349], [9.315, 6.184, 19.805], [3.968, 8.584, 17.907], [7.506, 7.254, 19.446], [9.296, -0.082, 23.593], [5.795, 5.166, 23.596], [4.028, 0.645, 17.799], [2.215, 1.01, 19.442], [0.622, 2.242, 19.55], [2.29, -0.084, 23.596], [5.803, 6.15, 19.738], [7.544, 4.845, 21.78], [0.547, 7.567, 21.579], [5.792, 2.359, 23.546], [9.293, 3.73, 22.076], [6.079, 3.452, 19.968], [2.352, 8.732, 19.939], [2.926, 4.614, 12.185], [4.023, 1.896, 19.502], [4.4, 3.941, 14.042], [9.34, 3.447, 20.002], [5.705, 2.263, 12.466], [3.031, 2.176, 15.731], [9.319, 9.96, 18.285], [7.532, 0.319, 18.143], [5.676, 9.925, 16.04], [7.028, 8.234, 17.66], [1.714, 0.041, 16.306], [7.7, 1.702, 15.8], [6.738, 0.402, 13.536], [2.97, 8.746, 14.037], [10.028, 2.621, 12.212], [0.271, 5.691, 15.09], [5.838, 4.12, 16.341]]}, "run_times": ["melt and quench of 2 cells with the learned potential PET-MAD, 64 runs (161 atoms): 2,061 to 5,702 s each on 4 vCPUs (AMD EPYC, Intel Xeon).", "r²SCAN relaxation, 128 runs (161 atoms): 118 to 1,322 s each on 16 vCPUs (AMD EPYC, Intel Xeon).", "HSE06 single point, 4 runs (161 atoms): 533 to 965 s each on 16 vCPUs (AMD EPYC, Intel Xeon)."]}